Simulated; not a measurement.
{"formula": "As2S3", "space_group": "P2_1/c", "property": "Raman spectrum", "method": {"name": "harmonic modes at Γ, from force constants by displacements in r²SCAN+rVV10, and Born charges and Raman tensors by perturbation theory in r²SCAN, with Placzek's formula for a powder's areas at 532 nm and 300 K, off resonance", "program": "The DFT code, with our own scripts for the modes, their symmetries and their areas", "known_error": "In our tests on 40 insulators, half of 110 measured Raman lines were met within 1.4%, and nine in ten within 7%; the line of largest area was the one that is measured strongest in 8 of 10 crystals (whose spectra we took from memory), and no efficiency was set against a measured one."}, "notes": ["Strongest means of largest area. Widths aren't calculated, and a narrow line may stand taller.", "Only a few kinds of bond are examined in naming a mode's motion, so it may also stretch others.", "The remaining notes are on the crystal's structure and ground state.", "The gap in r²SCAN+rVV10 is typically 20 to 30% too narrow, by our tests."], "caution": "Some of these results are doubtful; see the notes after them.", "values": {"lines_allowed_by_symmetry": 30, "strongest_line_cm-1": 359, "strongest_line_percent_of_area": 28, "strongest_line_efficiency_1e-9_per_cm_per_sr": 3000, "total_efficiency_1e-9_per_cm_per_sr": 11000, "lines": [{"frequency_cm-1": 26, "symmetry": "Ag", "area_percent_of_strongest": null, "kinetic_energy_and_motion": "As 60%, S 40%"}, {"frequency_cm-1": 37, "symmetry": "Ag", "area_percent_of_strongest": null, "kinetic_energy_and_motion": "As 64%, S 36%"}, {"frequency_cm-1": 62, "symmetry": "Ag", "area_percent_of_strongest": 2, "kinetic_energy_and_motion": "As 59%, S 41%"}, {"frequency_cm-1": 63, "symmetry": "Bg", "area_percent_of_strongest": 2, "kinetic_energy_and_motion": "As 60%, S 40%"}, {"frequency_cm-1": 66, "symmetry": "Bg", "area_percent_of_strongest": 1, "kinetic_energy_and_motion": "As 64%, S 36%"}, {"frequency_cm-1": 69, "symmetry": "Ag", "area_percent_of_strongest": 7, "kinetic_energy_and_motion": "As 60%, S 40%"}, {"frequency_cm-1": 102, "symmetry": "Bg", "area_percent_of_strongest": "<1", "kinetic_energy_and_motion": "As 69%, S 31%"}, {"frequency_cm-1": 105, "symmetry": "Bg", "area_percent_of_strongest": 3, "kinetic_energy_and_motion": "As 62%, S 38%"}, {"frequency_cm-1": 133, "symmetry": "Ag", "area_percent_of_strongest": 22, "kinetic_energy_and_motion": "S 71%, As 29%"}, {"frequency_cm-1": 137, "symmetry": "Bg", "area_percent_of_strongest": "<1", "kinetic_energy_and_motion": "S 83%, As 17%"}, {"frequency_cm-1": 143, "symmetry": "Bg", "area_percent_of_strongest": 1, "kinetic_energy_and_motion": "As 59%, S 41%"}, {"frequency_cm-1": 155, "symmetry": "Bg", "area_percent_of_strongest": 3, "kinetic_energy_and_motion": "As 59%, S 41%"}, {"frequency_cm-1": 156, "symmetry": "Ag", "area_percent_of_strongest": 11, "kinetic_energy_and_motion": "S 69%, As 31%"}, {"frequency_cm-1": 158, "symmetry": "Ag", "area_percent_of_strongest": 3, "kinetic_energy_and_motion": "As 70%, S 30%"}, {"frequency_cm-1": 180, "symmetry": "Bg", "area_percent_of_strongest": 7, "kinetic_energy_and_motion": "As 56%, S 44%"}, {"frequency_cm-1": 186, "symmetry": "Ag", "area_percent_of_strongest": 1, "kinetic_energy_and_motion": "S 78%, As 22%"}, {"frequency_cm-1": 190, "symmetry": "Bg", "area_percent_of_strongest": 1, "kinetic_energy_and_motion": "S 87%"}, {"frequency_cm-1": 202, "symmetry": "Ag", "area_percent_of_strongest": 15, "kinetic_energy_and_motion": "As 61%, S 39%"}, {"frequency_cm-1": 283, "symmetry": "Ag", "area_percent_of_strongest": 28, "kinetic_energy_and_motion": "S 76%, As 24%; stretches As–S"}, {"frequency_cm-1": 300, "symmetry": "Bg", "area_percent_of_strongest": 13, "kinetic_energy_and_motion": "S 81%, As 19%; stretches As–S"}, {"frequency_cm-1": 302, "symmetry": "Ag", "area_percent_of_strongest": 43, "kinetic_energy_and_motion": "S 74%, As 26%; stretches As–S"}, {"frequency_cm-1": 318, "symmetry": "Bg", "area_percent_of_strongest": "<1", "kinetic_energy_and_motion": "S 77%, As 23%; stretches As–S"}, {"frequency_cm-1": 341, "symmetry": "Bg", "area_percent_of_strongest": "<1", "kinetic_energy_and_motion": "S 75%, As 25%; stretches As–S"}, {"frequency_cm-1": 351, "symmetry": "Ag", "area_percent_of_strongest": 40, "kinetic_energy_and_motion": "S 80%, As 20%; stretches As–S"}, {"frequency_cm-1": 355, "symmetry": "Ag", "area_percent_of_strongest": 31, "kinetic_energy_and_motion": "S 84%, As 16%; stretches As–S"}, {"frequency_cm-1": 355, "symmetry": "Bg", "area_percent_of_strongest": "<1", "kinetic_energy_and_motion": "S 82%, As 18%; stretches As–S"}, {"frequency_cm-1": 359, "symmetry": "Ag", "area_percent_of_strongest": 100, "kinetic_energy_and_motion": "S 73%, As 27%; stretches As–S"}, {"frequency_cm-1": 363, "symmetry": "Bg", "area_percent_of_strongest": 2, "kinetic_energy_and_motion": "S 75%, As 25%; stretches As–S"}, {"frequency_cm-1": 381, "symmetry": "Ag", "area_percent_of_strongest": 24, "kinetic_energy_and_motion": "S 70%, As 30%; stretches As–S"}, {"frequency_cm-1": 399, "symmetry": "Bg", "area_percent_of_strongest": "<1", "kinetic_energy_and_motion": "S 67%, As 33%; stretches As–S"}], "optical_modes_by_where_symmetry_allows_them": {"Raman": "15Ag + 15Bg", "infrared": "14Au + 13Bu"}, "mean_electronic_permittivity": 6.88}, "measured": ["Measured: electronic permittivity 7.5."], "structure": {"cell": {"a": 4.28, "b": 9.634, "c": 12.196, "beta": 110.07}, "sites": [["As", "4e", 0.0992, 0.3075, 0.2342], ["As", "4e", 0.3762, 0.179, 0.0129], ["S", "4e", 0.0569, 0.7061, 0.1224], ["S", "4e", 0.1672, 0.1028, 0.1517], ["S", "4e", 0.3865, 0.6222, 0.9007]], "relaxed_in": "r²SCAN+rVV10", "starting_structure": "a measured one from the Crystallography Open Database"}, "ground_state": {"method": "r²SCAN+rVV10", "program": "dft", "energy_above_hull_meV_per_atom": 0, "magnetic_order": "none"}, "notes_on_the_results": {"notes": ["Its lines under 50 cm⁻¹ aren't counted among the strongest, in the shares or in the efficiencies. They lie close to the laser's own line, and their areas go nearly as the inverse square of an unsure frequency. As calculated, and in percent of the strongest line above 50 cm⁻¹, those areas are 9 at 26 and 3 at 37 cm⁻¹.", "In the vibration at 359 cm⁻¹, with the largest move of an atom taken as 0.1 Å, the first-order changes of length include −0.01 to +0.11 Å for As–S (2.25 to 2.30 Å long, and changing most at 2.29).", "For the three strongest lines above 50 cm⁻¹, the sites with at least 15% of the kinetic energy are: S1 (65%) and As1 (18%) in the Ag line at 359 cm⁻¹; S2 (46%), S3 (22%) and As2 (16%) in the Ag line at 302 cm⁻¹; S2 (54%), S3 (19%) and As1 (17%) in the Ag line at 351 cm⁻¹. An element's sites are numbered in the structure's order.", "With a least direct gap of only 2.35 eV in r²SCAN+rVV10, the Raman strengths are rough, and in our test a gap of 1.2 eV gave ZnO the wrong strongest line. They grow fast as a gap narrows, so any error in the gap shows in them, and a laser of 2.33 eV that is near the real gap, or above it, gives other strengths, by resonance.", "A separate calculation of its harmonic spectrum, by frozen waves, found no imaginary mode at its own wavevectors."]}, "run_times": {"this_property": ["r²SCAN+rVV10 finite-difference Γ-point phonons with their ground state (20 atoms, 45 k-points): 11 s on one H100 GPU.", "r²SCAN DFPT permittivity and Born charges with their ground state (20 atoms, 45 k-points, further k-points of its own for the field's response): 67 s on 16 vCPUs (AMD EPYC).", "r²SCAN DFPT Raman tensors and χ⁽²⁾ with their ground state (20 atoms, 36 k-points, 96-point k-mesh for the density and further k-points of its own for the field's response): 3.9 min on 16 vCPUs (AMD EPYC).", "Together these used 79 vCPU-minutes and 11 s of an H100."]}}